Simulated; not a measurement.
{"formula": "La3Ir2Ge3", "space_group": "Cmcm", "property": "optical response and colour of a metal", "method": {"name": "r²SCAN", "program": "dft", "known_error": "In our tests on 21 metals, its reflectance near 633 nm missed the measured one by 4 percentage points in the median, but by 19 to 28 in copper, TiN and AuAl₂, and in an earlier test by 38 in VN."}, "notes": ["The spectrum is that of independent particles, without local fields or spin–orbit coupling. The free electrons' damping isn't calculated, but taken as 0.1 eV. The transitions between bands are smeared by 0.1 eV, and their lifetimes, which would smooth peaks and dips, are left out.", "A reflectance is a flat surface's at normal incidence, and the colour is that of its mirror reflection in daylight. They and ε are means over polarisations. The film is free-standing and has that mean ε, and the sunlight is AM1.5G. The sphere is far smaller than the wavelength, and a value for a range is a mean over photon energy.", "r²SCAN misplaces the f levels of La, so the transitions from or to them are unreliable.", "The lowest plasmon is taken as the first energy at which ε₁ rises through zero with an ε₂ under 2, or under 5 if that zero is sharp. The strongest peak of energy loss can lie far higher. Over 8 eV ε₁ often grazes zero, so the plasmon can be many eV wide, and another zero could have counted. Its energy hasn't been tested against measurement."], "structure": {"cell": {"a": 4.328, "b": 11.377, "c": 14.993}, "sites": [["La", "4c", 0, 0.1486, 0.25], ["La", "8f", 0, 0.4252, 0.1059], ["Ir", "8f", 0, 0.2867, 0.606], ["Ge", "4c", 0, 0.8456, 0.25], ["Ge", "8f", 0, 0.1516, 0.0364]], "relaxed_in": "r²SCAN", "starting_structure": "a calculated one from the Alexandria database"}, "values": {"unscreened_plasma_energy_of_free_electrons_eV": 2.48, "least_unscreened_plasma_energy_over_polarisations_eV": 1.74, "polarisation_of_plasmon_and_onset": "along a", "lowest_plasmon_eV": 14.49, "interband_onset_eV": null, "reflectance_percent": {"450 nm": 47, "550 nm": 47, "633 nm": 45, "650 nm": 46}, "permittivity_at_633_nm": {"ε1": 4.5, "ε2": 15}, "interband_ε2": {"0.5 eV": 60, "0.75 eV": 40, "1 eV": 30, "1.25 eV": 22, "1.5 eV": 16, "2 eV": 15, "3 eV": 13, "5 eV": 9.3}, "colour_CIELAB": {"L*": 74, "a*": -1, "b*": 0, "C*": 1}, "sunlight_absorbed_by_an_opaque_piece_percent": 48, "daylight_through_a_10_nm_film_percent": 28, "width_of_hyperbolic_range_eV": 0.0, "absorption_of_a_small_sphere_in_water_um2_per_um3": {"400 to 700 nm": 15, "700 to 1350 nm": 6.7}, "mean_interband_ε2_from_800_to_2500_nm": 31}, "ground_state": {"method": "r²SCAN", "program": "dft", "energy_above_hull_meV_per_atom": 37, "magnetic_order": "none"}, "notes_on_the_results": {"notes": ["The free electrons' plasma energy is 2.48 eV (3.3 along a, 1.7 along b and 2.1 along c). The plasmon is given for light polarised along a, where the crystal conducts best. That polarisation's ε₁ first rises through zero at 1.90 eV, but with an ε₂ of 14 that is too damped to count as a plasmon. The lowest zero that is sharp, or has little loss, is the plasmon at 14.49 eV.", "For light polarised along a, the ε₂ of the transitions between bands is already over 1 at 0.3 eV, the lowest energy that is looked at, so no onset is given. A clear window, in which it stays under 1 just above the plasmon, is looked for only where the plasmon lies under 5 eV.", "At 633 nm, depending on the polarisation, it reflects 46% along a, 41% along b and 48% along c, a contrast of 7 points.", "The absorption of a small sphere of it in water has no strong, clear peak between 0.5 and 5 eV, but rises to 49 μm² per μm³ by 5 eV. The sphere's plasmon needs ε₁ near −3.5 and a small ε₂.", "From 2.95 eV to 3.87 eV, ε₁ is negative for one polarisation and positive for another, and that is the widest of several such stretches. But to count as hyperbolic it has to be larger in size than ε₂ in both, and no such range is 0.05 eV wide. Within that stretch it comes nearest at 3.60 eV, where ε is 0.80 + 10i along a, 2.3 + 9.2i along b and −1.6 + 11i along c."]}, "run_times": {"this_property": ["r²SCAN single point with independent-particle optics (16 atoms, 160 k-points, 40-point k-mesh for the optics, 308 bands, k·p interpolation between the k-points): 5.0 min on 4 vCPUs (AMD EPYC)."]}}